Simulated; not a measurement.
{"material": "Cmcm ScGe₂(021) on Pm-3m YPd₃(110)", "family": "joints between two conductors", "design": {"substrate": "YPd3", "film": "ScGe2", "fit": 1}, "method": "One abrupt interface between two stoichiometric slabs in vacuum, at 0 K, with the film strained to the substrate. Indices are on the axes of each space group's standard setting. Each crystal was relaxed beforehand in r²SCAN+rVV10 in VASP. The learned potential PET-MAD ranked its faces and endings, and with D3 chose the arrangement, and but for magnetic metals and some other magnets set the film's thinning and inner displacements and each slab's far face, which DFT holds as they are. r²SCAN+rVV10 in our DFT code (PAW, 480 eV, dipole correction) relaxed up to 6 Å on each side of the interface, and the same atoms of each slab alone, for up to three pairs of endings. The values are those of the pair with the highest work of separation less the cost of its two cuts, which is the potential's less what the bare slabs gain in DFT.", "check_against_measurements": {"summary": "The works were compared with published values for 30 pairs. The 6 pairs of solid elements, whose values rest on estimated surface energies, were 0.27 J/m² off (root mean square), but the 24 of a metal on a carbide, nitride or boride, mostly measured as liquid drops and then raised by 28% (the median by which the solid metals' calculated surface energies exceed their liquids' measured surface tensions), were 1.3 J/m² too high on average, and their differences hardly beat predicting none (1.15 against 1.26 J/m²). The work functions of 41 faces, nearly all of elements, were 0.31 eV off, and 0.11 eV too low on average. Works between other compounds, and the distance, are unchecked. About a fifth of the library was added after this comparison: most of its magnets, ordered alloys and semimetals, every crystal of over 24 atoms, and those with Pr, Nd or a noble gas.", "properties": {"work of separation": {"bar": "missed, with an error in a change of 1.18 J/m², against a bar of 0.45 and 1.44 for predicting no change", "least_change_taken_as_resolved": "1.45 J/m²"}, "contact potential": {"bar": "missed, with an error in a change of 0.41 eV, against a bar of 0.30 and 0.82 for predicting no change", "least_change_taken_as_resolved": "0.45 eV"}}}, "warnings": ["Nothing tests how far the two crystals would react in time, or whether this interface could be grown. Other faces, endings or oxygen contents can give very different values."], "substrate": {"formula": "YPd3", "space_group": "Pm-3m", "lattice_lengths_A": [4.083, 4.083, 4.083], "face": "(110)", "cells_in_the_ending": 1, "outer_planes_before_relaxing": "Pd₂, YPd at 1.4 Å, Pd₂ at 2.9 Å", "on_the_relaxed_bare_face": "each element's outermost atom lies at a depth of 0.0 Å for Pd and 1.2 Å for Y", "bare_work_function_eV": 4.49}, "film": {"formula": "ScGe2", "space_group": "Cmcm", "lattice_lengths_A": [3.868, 14.955, 3.777], "face": "(021)", "cells_in_the_ending": 1, "outer_planes_before_relaxing": "Ge, Ge at 0.4 Å, Sc at 1.1 Å, Sc at 1.4 Å", "on_the_relaxed_bare_face": "each element's outermost atom lies at a depth of 0.0 Å for Ge and 1.0 Å for Sc", "note": "The lattice lengths are the unstrained crystal's, and the bare levels the strained film's.", "bare_work_function_eV": 4.69}, "fit": "3 cells of ScGe₂(021) on 4 of YPd₃(110), with [3-12] along [1-12], in 94.3 Å² and 136 atoms; the film is strained by −0.5% and −2.5% in the plane and +0.8% along its normal", "values": {"work_of_separation_J_per_m2": 3.24, "shortest_distance_across_A": 2.39, "contact_potential_eV": 0.2}, "standard_errors": {}, "definitions": {"work_of_separation_J_per_m2": "The energy to part the interface into two relaxed slabs, with the film still strained.", "shortest_distance_across_A": "The shortest distance between an atom of the substrate and one of the film.", "contact_potential_eV": "The film's work function less the substrate's, on the bare faces that join."}, "search": ["the learned potential PET-MAD, with D3's dispersion, relaxed 30 placings of 3 pairs of endings, and has a work of separation of 3.41 J/m² for this one", "YPd₃ ends, before relaxing and in one cell of its face, in Pd₂, YPd at 1.4 Å, Pd₂ at 2.9 Å", "ScGe₂ ends, before relaxing and in one cell of its face, in Ge, Ge at 0.4 Å, Sc at 1.1 Å, Sc at 1.4 Å"], "other_endings": ["in the same DFT with YPd₃ ending in Pd, YPd at 1.4 Å, Pd₂ at 2.9 Å (the cut goes through a plane of Pd₂, and leaves it partly filled, with Pd), which ranks 0.51 J/m² behind: contact potential +0.76 eV and work of separation 2.80 J/m², with a bare work function of 3.94 eV for YPd₃ and Ge–Pd nearest across (its joined cell's furthest atom, of Ge, moved 1.76 Å; less sure, for a rearranged joined cell)", "in the same DFT with YPd₃ ending in YPd, Pd₂ at 1.4 Å, YPd at 2.9 Å, which ranks 0.76 J/m² behind: contact potential +1.38 eV and work of separation 2.47 J/m², with a bare work function of 3.31 eV for YPd₃ and Ge–Pd nearest across (its joined cell's furthest atom, of Ge, moved 1.30 Å; less sure, for a rearranged joined cell)"], "bonding": "shortest distance across 2.39 Å (Ge–Pd, the film's atom first); contacts within 1.17 times their covalent radii and 0.7 Å of both atoms' shortest: Ge–Pd 21.2 per nm² at 2.39–2.84 Å, Sc–Pd 8.5 per nm² at 2.63–2.96 Å, Ge–Y 2.1 per nm² at 2.87–2.98 Å", "structure": {"cell_A": [[8.166, 5.774, 0.0], [-8.166, 5.774, 0.0], [0.0, 0.0, 38.4]], "symbols": "Y Pd Pd Pd Y Pd Pd Pd Y Pd Pd Pd Y Pd Pd Pd Y Pd Pd Pd Y Pd Pd Pd Y Pd Pd Pd Y Pd Pd Pd Y Pd Pd Pd Y Pd Pd Pd Y Pd Pd Pd Y Pd Pd Pd Y Pd Pd Pd Y Pd Pd Pd Y Pd Pd Pd Y Pd Pd Pd Ge Ge Sc Sc Ge Ge Ge Ge Sc Sc Ge Ge Ge Ge Sc Sc Ge Ge Ge Ge Sc Sc Ge Ge Ge Ge Sc Sc Ge Ge Ge Ge Sc Sc Ge Ge Ge Ge Sc Sc Ge Ge Ge Ge Sc Sc Ge Ge Ge Ge Sc Sc Ge Ge Ge Ge Sc Sc Ge Ge Ge Ge Sc Sc Ge Ge Ge Ge Sc Sc Ge Ge", "substrate_atoms": 64, "positions_from_the_learned_potential_A": [[-4.08, 5.78, 7.27], [4.08, 2.89, 7.33], [-2.04, 7.2, 8.58], [6.13, 4.35, 8.58], [4.08, 2.89, 10.11], [-4.08, 5.78, 10.05], [6.12, 4.33, 11.52], [-2.04, 7.22, 11.53], [-4.08, 5.74, 12.98], [-4.08, 8.66, 12.88], [-2.02, 7.17, 14.36], [6.14, 4.37, 14.36], [-4.06, 8.66, 15.57], [-4.09, 5.77, 15.92], [-2.05, 10.03, 17.26], [-2.05, 7.27, 17.26], [0.0, 0.01, 7.27], [0.0, 2.89, 7.33], [-6.12, 7.2, 8.58], [2.04, 4.35, 8.58], [-0.0, 2.89, 10.11], [0.0, 0.0, 10.05], [2.04, 4.33, 11.52], [-6.12, 7.22, 11.53], [-0.0, 0.02, 12.98], [-0.02, 2.89, 13.0], [-6.14, 7.2, 14.38], [2.03, 4.34, 14.38], [0.02, 2.88, 15.92], [-8.15, 5.78, 15.9], [2.15, 4.34, 17.24], [-6.01, 7.21, 17.24], [0.0, 5.78, 7.27], [0.0, 8.66, 7.33], [2.04, 7.2, 8.58], [-6.12, 4.35, 8.58], [-0.0, 8.66, 10.11], [0.0, 5.78, 10.05], [-6.12, 4.33, 11.52], [2.04, 7.22, 11.53], [-0.0, 5.75, 12.98], [0.02, 8.66, 12.93], [2.05, 7.2, 14.44], [-6.11, 4.34, 14.44], [0.01, 8.66, 15.7], [0.01, 5.77, 15.9], [1.77, 10.2, 17.52], [1.79, 7.13, 17.48], [4.08, 5.78, 7.27], [-4.08, 2.89, 7.33], [6.12, 7.2, 8.58], [-2.04, 4.35, 8.58], [-4.08, 2.89, 10.11], [4.08, 5.78, 10.05], [-2.04, 4.33, 11.52], [6.12, 7.22, 11.53], [4.09, 5.8, 12.97], [4.08, 8.66, 13.02], [-2.06, 1.47, 14.46], [-2.06, 4.3, 14.46], [4.0, 8.66, 16.0], [4.08, 5.76, 15.91], [-1.98, 4.54, 17.32], [6.19, 7.0, 17.32], [1.13, 0.94, 31.13], [5.63, 6.72, 30.62], [-5.3, 4.8, 30.08], [-0.56, 10.57, 29.78], [4.77, 4.79, 29.13], [1.33, 0.95, 28.67], [-1.03, 0.94, 27.77], [-4.26, 4.8, 27.31], [1.13, 10.57, 26.64], [5.81, 4.79, 26.29], [-5.14, 6.72, 25.64], [-0.29, 0.95, 25.26], [5.56, 6.71, 24.32], [-5.93, 4.8, 23.93], [-0.55, 10.57, 23.28], [-4.03, 6.71, 22.93], [1.34, 0.95, 22.35], [6.33, 6.76, 21.82], [-4.14, 4.75, 20.94], [0.48, 10.55, 20.45], [5.94, 4.86, 19.86], [-5.69, 6.68, 19.83], [0.02, 0.93, 18.62], [4.06, 6.66, 18.39], [1.13, 8.64, 31.13], [-2.54, 8.64, 30.62], [2.87, 6.72, 30.08], [-0.56, 6.72, 29.78], [-3.39, 6.72, 29.13], [1.33, 8.64, 28.67], [-1.03, 8.64, 27.77], [3.91, 6.72, 27.31], [1.13, 6.72, 26.64], [-2.36, 6.72, 26.29], [3.03, 8.65, 25.64], [-0.29, 8.65, 25.26], [-2.61, 8.64, 24.32], [2.24, 6.72, 23.93], [-0.56, 6.71, 23.28], [-4.03, 2.87, 22.94], [1.35, 8.65, 22.33], [-1.85, 8.64, 21.82], [4.03, 6.76, 20.94], [0.49, 6.72, 20.46], [-2.22, 6.64, 19.86], [2.46, 8.64, 19.75], [-0.22, 8.64, 18.66], [-4.02, 8.65, 18.4], [1.13, 4.79, 31.13], [-2.54, 4.79, 30.62], [2.87, 2.87, 30.08], [-0.56, 2.87, 29.78], [-3.39, 2.87, 29.13], [1.33, 4.79, 28.67], [-1.03, 4.79, 27.77], [3.91, 2.87, 27.31], [1.13, 2.87, 26.64], [-2.36, 2.87, 26.29], [3.03, 4.8, 25.64], [-0.29, 4.8, 25.26], [-2.61, 4.79, 24.32], [2.24, 2.87, 23.93], [-0.54, 2.87, 23.31], [4.13, 4.8, 22.93], [1.33, 4.8, 22.34], [-1.84, 4.75, 21.82], [4.02, 2.87, 20.91], [0.51, 2.86, 20.52], [-2.21, 2.87, 19.7], [2.47, 4.83, 19.83], [0.01, 4.79, 18.64], [-4.11, 4.84, 18.39]], "relaxed_positions_A": [[-4.08, 5.78, 7.27], [4.08, 2.89, 7.33], [-2.04, 7.2, 8.58], [6.13, 4.35, 8.58], [4.08, 2.89, 10.11], [-4.08, 5.78, 10.05], [6.12, 4.33, 11.52], [-2.04, 7.22, 11.53], [-4.08, 5.75, 12.94], [-4.08, 8.66, 12.89], [-2.02, 7.16, 14.37], [6.15, 4.39, 14.37], [-4.03, 8.66, 15.57], [-4.08, 5.78, 15.92], [-2.03, 10.04, 17.28], [-2.03, 7.28, 17.28], [0.0, 0.01, 7.27], [0.0, 2.89, 7.33], [-6.12, 7.2, 8.58], [2.04, 4.35, 8.58], [-0.0, 2.89, 10.11], [0.0, 0.0, 10.05], [2.04, 4.33, 11.52], [-6.12, 7.22, 11.53], [0.0, 0.02, 12.95], [-0.02, 2.89, 13.01], [-6.13, 7.21, 14.38], [2.04, 4.34, 14.38], [0.03, 2.89, 15.88], [-8.14, 5.78, 15.93], [2.17, 4.31, 17.25], [-5.99, 7.23, 17.25], [0.0, 5.78, 7.27], [0.0, 8.66, 7.33], [2.04, 7.2, 8.58], [-6.12, 4.35, 8.58], [-0.0, 8.66, 10.11], [0.0, 5.78, 10.05], [-6.12, 4.33, 11.52], [2.04, 7.22, 11.53], [0.0, 5.75, 12.95], [0.01, 8.66, 12.93], [2.05, 7.2, 14.43], [-6.11, 4.35, 14.43], [0.01, 8.66, 15.67], [0.02, 5.76, 15.93], [1.84, 10.18, 17.45], [1.84, 7.14, 17.44], [4.08, 5.78, 7.27], [-4.08, 2.89, 7.33], [6.12, 7.2, 8.58], [-2.04, 4.35, 8.58], [-4.08, 2.89, 10.11], [4.08, 5.78, 10.05], [-2.04, 4.33, 11.52], [6.12, 7.22, 11.53], [4.09, 5.8, 12.94], [4.08, 8.66, 13.03], [-2.05, 1.47, 14.47], [-2.06, 4.3, 14.47], [4.0, 8.66, 15.97], [4.08, 5.76, 15.91], [-1.99, 4.52, 17.32], [6.18, 7.02, 17.32], [1.11, 0.95, 31.19], [5.61, 6.72, 30.68], [-5.32, 4.8, 30.14], [-0.58, 10.57, 29.85], [4.75, 4.8, 29.2], [1.31, 0.95, 28.73], [-1.05, 0.95, 27.83], [-4.28, 4.8, 27.37], [1.11, 10.57, 26.7], [5.79, 4.79, 26.35], [-5.16, 6.72, 25.7], [-0.31, 0.95, 25.32], [5.54, 6.71, 24.38], [-5.95, 4.8, 24.0], [-0.57, 10.57, 23.31], [-4.05, 6.71, 22.98], [1.3, 0.97, 22.34], [6.26, 6.76, 21.86], [-4.21, 4.77, 20.96], [0.48, 10.57, 20.5], [5.92, 4.84, 19.9], [-5.72, 6.71, 19.81], [0.01, 0.89, 18.58], [4.07, 6.59, 18.4], [1.11, 8.64, 31.19], [-2.56, 8.64, 30.68], [2.85, 6.72, 30.14], [-0.58, 6.72, 29.85], [-3.41, 6.72, 29.2], [1.31, 8.65, 28.73], [-1.05, 8.64, 27.83], [3.89, 6.72, 27.37], [1.11, 6.72, 26.7], [-2.38, 6.72, 26.35], [3.01, 8.65, 25.7], [-0.31, 8.65, 25.32], [-2.63, 8.64, 24.38], [2.22, 6.72, 24.0], [-0.57, 6.72, 23.31], [-4.05, 2.87, 22.98], [1.31, 8.65, 22.3], [-1.9, 8.64, 21.86], [3.96, 6.74, 20.96], [0.48, 6.72, 20.5], [-2.24, 6.67, 19.9], [2.46, 8.64, 19.71], [-0.18, 8.64, 18.64], [-4.0, 8.65, 18.43], [1.11, 4.8, 31.19], [-2.56, 4.79, 30.68], [2.85, 2.87, 30.14], [-0.58, 2.87, 29.85], [-3.41, 2.87, 29.2], [1.31, 4.8, 28.73], [-1.05, 4.79, 27.83], [3.89, 2.87, 27.37], [1.11, 2.87, 26.7], [-2.38, 2.87, 26.35], [3.01, 4.8, 25.7], [-0.31, 4.8, 25.32], [-2.63, 4.79, 24.38], [2.22, 2.87, 24.0], [-0.58, 2.87, 23.34], [4.12, 4.8, 22.98], [1.3, 4.77, 22.34], [-1.91, 4.76, 21.86], [3.96, 2.87, 20.95], [0.47, 2.87, 20.58], [-2.23, 2.87, 19.76], [2.45, 4.81, 19.82], [0.0, 4.83, 18.61], [-4.09, 4.92, 18.4]], "largest_force_eV_per_A": 0.033}, "run_times": ["structure search with the learned potential PET-MAD and D3 (136 atoms): 252 s on 16 vCPUs (AMD EPYC).", "r²SCAN+rVV10 relaxation of a slab in our DFT code, 7 runs (64 to 136 atoms): 91 to 592 s each on 16 vCPUs (Intel Xeon).", "r²SCAN+rVV10 single point of a slab in our DFT code, 3 runs (136 atoms): 155 to 254 s each on 60 vCPUs (AMD EPYC, Intel Xeon).", "r²SCAN+rVV10 single point of a slab in our DFT code, 4 runs (64 to 72 atoms): 146 to 255 s each on 16 vCPUs (Intel Xeon)."]}